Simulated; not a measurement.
{"formula": "AgBiSe2", "space_group": "R-3m", "property": "point defect", "of": {"defect": "Bi on Ag's site"}, "method": {"name": "DD-RSH-CAM supercell at one k-point, with the atoms held where r²SCAN left them after a search in PBEsol, and corrected for its size", "program": "VASP 6.6.1, with our DFT code for the band gap and the permittivities, and pydefect 0.10.1 for the correction"}, "notes": ["Charges from +4 to +2 were calculated, in a supercell of 48 atoms whose images lie 10.9 Å apart. There, at one mean-value k-point, away from Γ, VASP relaxed ten defect structures with PBEsol, and then, with r²SCAN, the best at each charge that the defect held. A relaxation stops, often at its first step in the second functional, once it is predicted to gain under 4 meV more in the first or 8 meV in the second, and that gain is counted. One that runs out of steps may have up to 50 meV left. The size correction (after Kumagai and Oba) uses a static permittivity of 41 to 105 by axis.", "Only the nearest neighbours are listed, so longer bonds may be left out.", "A shallow level's depth isn't the hybrid's own, since the model takes its mass and permittivity from the study in r²SCAN.", "The remaining notes are on the crystal's structure and ground state.", "A measured crystal that otherwise matches it is reported with a distortion to a lower symmetry, which the calculated one lacks.", "r²SCAN puts Cu's and Ag's filled d levels too high, so such a compound's gap is typically 0.6 to 1.1 eV too narrow, and can close.", "With spin–orbit coupling a gap in r²SCAN is usually too narrow, so it needn't be nearer the real one than the gap without."], "caution": "Some of these results are doubtful; see the notes after them.", "structure": {"cell": {"a": 4.171, "c": 19.801}, "sites": [["Ag", "3a", 0, 0, 0], ["Bi", "3b", 0, 0, 0.5], ["Se", "6c", 0, 0, 0.2538]], "relaxed_in": "r²SCAN", "starting_structure": "a measured one from the Crystallography Open Database"}, "values": {"host_band_gap_eV": 0.68, "stable_charges": [2, 1, 0], "further_charges_may_be_stable": true, "transition_levels": [{"charges": "+2/+1", "above_valence_band_eV": 0.68, "below_conduction_band_eV": 0.0, "kind": "shallow donor"}, {"charges": "+1/0", "above_valence_band_eV": 0.68, "below_conduction_band_eV": 0.0, "kind": "shallow donor"}]}, "ground_state": {"method": "r²SCAN", "program": "our DFT code", "energy_above_hull_meV_per_atom": 0, "magnetic_order": "none"}, "notes_on_the_results": {"notes": ["VASP then ran DD-RSH-CAM on one of the defect's structures and on the perfect cell, with the atoms held. Those are the states that were stable in r²SCAN or might become so, and the hybrid hasn't tested any other charge. The valence-band top is the perfect cell's highest level, moved by r²SCAN's step from its k-point to the true top, and the gap of 0.7 eV is DD-RSH-CAM's by our DFT code. These values leave out spin–orbit coupling, which narrows the ground state's gap by 0.28 eV. DD-RSH-CAM's share of exact exchange falls from 100% at short range to 5% at long range, which is the inverse of the crystal's electronic permittivity, and is half way between at 0.4 Å.", "As the Fermi level rises through the gap, the defect's charge goes from +2 to +1, then 0. (+2/+1) is shallow: no supercell had that charge, and a hydrogen-like model with a calculated band mass of 0.19 free-electron masses binds it by under 0.01 eV. (+1/0) is shallow: no supercell had that charge, and a hydrogen-like model with a calculated band mass of 0.19 free-electron masses binds it by under 0.01 eV. No negative state was found to be stable in the gap.", "Counting from the valence-band top, the study from r²SCAN's energies, in HSE06's gap of 0.7 eV, has (+2/+1) shallow, under 0.01 eV from the conduction-band bottom by a hydrogen-like model; (+1/0) shallow, under 0.01 eV from the conduction-band bottom by a hydrogen-like model.", "At a charge of +2, it has 6 Se at 2.92 Å, where Ag had 6 Se at 2.88 Å.", "No run was made at a charge of +1 and 0, so a deeper state there isn't ruled out. No run was made at a negative charge, since the search stops where PBEsol shows no level of the defect's own for more electrons, so such a state isn't ruled out.", "The remaining notes are on the crystal's structure and ground state.", "The crystal's relaxation began in space group P-3m1 with 12 atoms in the primitive cell, and ended within 0.03 Å of the higher symmetry of space group R-3m.", "Learned potentials relaxed some other structures of this formula and put them higher, and DFT didn't calculate them, so one may still be lower."], "on_the_method": {"known_error": "This sort of defect wasn't checked systematically, but donors' levels deeper than 0.1 eV were 0.4 eV from measured ones on average, and anion vacancies' 0.2 eV."}}, "run_times": {"this_property": ["Our DFT code, r²SCAN DFPT permittivity and Born charges with their ground state (4 atoms, 256 k-points, 1,372-point k-mesh for the density and further k-points of its own for the field's response): 2.6 min on 4 vCPUs (AMD EPYC).", "Our DFT code, RPA@r²SCAN dielectric matrix at one q-point with its ground state (4 atoms, 4 k-points, 892 empty bands, 150 eV screening cutoff): 10 s on 4 vCPUs (AMD EPYC).", "Our DFT code, DD-RSH-CAM single point, 2 runs (4 atoms, 196 k-points): 24 to 29 s each on 16 vCPUs (AMD EPYC).", "Our DFT code, DD-RSH-CAM's screened stand-in single point with band energies (4 atoms, 196 k-points, bands at 7 k-points): 84 s on 16 vCPUs (AMD EPYC).", "Our DFT code, HSE06 single point with band energies (4 atoms, 196 k-points, bands at 7 k-points): 80 s on 16 vCPUs (AMD EPYC).", "Our DFT code, HSE06 single point (4 atoms, 196 k-points): 23 s on 16 vCPUs (AMD EPYC).", "Our DFT code, r²SCAN single point with band energies (4 atoms, 196 k-points, bands at 4 k-points): 7 s on 4 vCPUs (AMD EPYC).", "Our DFT code, r²SCAN DFPT Γ-point phonons, permittivity and Born charges with their ground state (4 atoms, 256 k-points, 1,372-point k-mesh for the density and further k-points of its own for the field's response): 53 s on 16 vCPUs (AMD EPYC).", "pydefect, finite-size charge corrections, 12 runs: 2 to 4 s each on 4 vCPUs (AMD EPYC), summing to 35 s.", "Its runs, timed or not, include those on the perfect crystal, and the semilocal search for the defect's structures."]}}